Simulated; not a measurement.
{"material": "amorphous HfAl₂O₅", "defect": "Si in place of Al", "method": "These results are calculated by density functional theory, in the hybrid HSE06 unless a key names another functional. The film is modelled by 6 periodic cells, with no surface, which were chosen from 8 for a low energy and a wide gap. First the learned potential PET-MAD-S 1.6 quenched them from the melt at about 70 K/ps, with springs to keep hot anions from pairing. r²SCAN then aged each by keeping whichever of over 100 local disturbances lowered it, and r²SCAN+rVV10 relaxed it to zero stress. Plain r²SCAN then relaxed its atoms once more. Each site is a random Al atom of a cell. The film only relaxes about the defect, and isn't melted or annealed with it, so an impurity that was there during growth may be bonded otherwise. Our plane-wave PAW DFT code relaxed each charge at fixed volume and spin, first in r²SCAN (500 eV) from distorted starts and from the neighbouring charges' structures, and then in HSE06 (450 eV) from the best of those, at the k-point (¼, ¼, ¼), with Γ too for the band edges. Spin–orbit coupling and zero-point motion are left out. Charged cells have Kumagai and Oba's correction, and vertical levels that of Gake et al., both in our own code, with the film's dielectric constants from perturbation theory in r²SCAN, at Γ in one to three of its cells.", "known_error": "In our tests, mostly on vacancies, H and main-group guests in oxides and nitrides, a site's thermodynamic level in HSE06 moved by 0.05 eV in VASP at the same structures (root mean square), by 0.2 in a cell four times as large, and by 0.2 with 60% more starts, which moved a mean of six sites by 0.1. Most hardly moved, and a few by 1 eV or more. Those starts moved HSE06's vertical levels by 0.4 eV, and formation energies in both HSE06 and r²SCAN by 0.2, apart from two sites in Si₃N₄. Where we compared them, HSE06's gaps of such cells lay from about 1.5 eV under measured ones (SiO₂ and AlN) to about 1 over (Nb₂O₅), so whether a level near an edge is in a real film's gap isn't settled.", "check_against_measurements": "In HSE06, eleven vertical levels in amorphous oxides were 0.9 eV from measured absorption, photoemission and detrapping energies (root mean square), which misses our bar of 0.6, though an absorption also has the attraction that these leave out. The error in a change was 1.2 eV, against 2.1 for predicting none. HSE06's thermodynamic levels in two silicate glasses failed against redox potentials in melts: under 80% of pairs were in order, and changes were worse than predicting none. A melt compensates each charge and these cells don't, and the errors follow the defect's charge, by about 1 eV for each unit.", "definitions": "A level is the Fermi level at which two relaxed charges are equal in energy, whatever barrier lies between them. A vertical level keeps the atoms of its first charge, and has no attraction between electron and hole. Each method's edges are its own highest filled and lowest empty levels of the same cell with nothing added. They can be tail states, and they and the film's own traps can lie on the miscoordinated atoms that a fast quench leaves. U is the level at which a charge gains an electron less that at which it loses one. It is given only at sites where every carrier is on or beside the defect, and the spin on the Si changes in both steps with no bond between anions made or broken, so its mean needn't be the difference of the mean levels. A carrier counts as spread if under about half of it lies in a sphere of 15 atoms' volume. So small a cell can't hold a shallow, hydrogen-like state. A state with no unpaired electron is spin-restricted. Each method has its own state of each charge, which is the lowest that it found, except that one with a spread carrier has to be 0.7 eV lower to count, and one with a carrier trapped elsewhere 0.5 eV. Charges that weren't tried can be lower, as the film itself can trap further carriers. A bond is any contact within 0.45 Å of the covalent radii's sum that no third atom bridges at over 80°. Formation energies have the Fermi level at the method's own valence edge, and exchange atoms with Si and fcc Al. They leave out what the glass itself gained, where undoing the defect shows a gain. If the Si held all the change, its formal valence would be the charge plus 3. An atom's spin or share is that in its Voronoi cell.", "charges_tried": ["+1", "0", "−1"], "site": "4 of 6", "place_angstrom": [8.37, 3.32, 3.87], "bonds_of_the_Al_that_was_there_in_r2scan": "O at 1.71, O at 1.76, O at 1.77, O at 1.78 Å", "the_host_cells_atoms_by_number_of_bonds_in_r2scan": {"Al": {"4": 11, "5": 14, "6": 3}, "Hf": {"5": 1, "6": 5, "7": 7, "8": 1}, "O": {"3": 56, "4": 14}}, "structure_before_relaxing_made_from_the_r2scan_host": {"lattice_angstrom": [[10.934, -0.14, -0.253], [-0.141, 10.723, 0.307], [-0.256, 0.307, 10.741]], "positions_angstrom": {"Al1": [0.9, 2.64, 5.91], "Al2": [6.84, 1.38, 4.79], "Al3": [3.0, 7.56, 7.32], "Al4": [10.13, 5.94, 3.9], "Al5": [8.46, 6.09, 8.1], "Al6": [3.9, 10.09, 0.85], "Al7": [1.89, 6.0, 2.63], "Al8": [7.35, 5.9, 5.12], "Al9": [3.39, 3.3, 1.44], "Al10": [8.33, 7.01, 1.86], "Al11": [2.04, 9.38, 3.43], "Al12": [5.08, 3.22, 9.23], "Al13": [4.95, 5.26, 10.71], "Al14": [5.94, 6.22, 2.27], "Al15": [8.97, 0.22, 1.01], "Al16": [9.82, 8.04, 5.86], "Al17": [10.55, 1.04, 7.69], "Al18": [1.89, 9.73, 9.58], "Al19": [10.2, 8.96, 8.16], "Al20": [4.28, 7.53, 0.59], "Al21": [4.8, 0.83, 2.6], "Al22": [3.01, 4.69, 5.43], "Al23": [5.06, 3.91, 3.64], "Al24": [5.84, 6.25, 7.98], "Al25": [6.7, 0.94, -0.03], "Al26": [0.56, 5.75, 6.93], "Al27": [4.24, 2.04, 6.36], "Hf28": [4.0, 7.22, 4.4], "Hf29": [5.2, 9.39, 6.72], "Hf30": [0.33, 3.38, 2.32], "Hf31": [2.12, 2.41, 9.11], "Hf32": [7.44, 0.82, 7.65], "Hf33": [1.56, 6.05, 10.22], "Hf34": [10.25, 0.5, 3.95], "Hf35": [8.27, 3.82, 0.59], "Hf36": [10.69, 8.16, 0.79], "Hf37": [6.69, 8.68, 10.14], "Hf38": [0.94, 0.61, 0.81], "Hf39": [10.09, 3.58, 8.93], "Hf40": [7.44, 9.19, 4.22], "Hf41": [1.86, 10.45, 6.56], "O42": [3.47, 10.21, 2.67], "O43": [1.66, 6.58, 8.1], "O44": [9.22, 10.41, 8.23], "O45": [0.13, 1.85, 9.86], "O46": [1.21, 11.11, 8.51], "O47": [4.93, 4.64, 1.82], "O48": [6.63, 3.05, 3.89], "O49": [6.11, 0.31, 3.58], "O50": [8.25, 7.4, 5.01], "O51": [1.39, 4.44, 6.02], "O52": [7.1, 5.65, 6.84], "O53": [1.16, 10.37, 4.58], "O54": [1.91, 2.19, 1.54], "O55": [6.97, 10.4, 6.09], "O56": [7.01, 7.81, 2.64], "O57": [2.44, 1.8, 5.98], "O58": [3.19, 5.27, 3.77], "O59": [5.22, 0.73, 0.87], "O60": [6.11, 3.84, 10.69], "O61": [9.22, 3.45, 2.39], "O62": [10.06, 10.07, 0.39], "O63": [6.19, 1.78, 9.06], "O64": [8.75, 7.68, 0.3], "O65": [9.27, 7.61, 7.56], "O66": [0.29, 8.8, 9.83], "O67": [1.02, 6.71, 1.07], "O68": [3.43, 6.35, 10.47], "O69": [-0.01, 1.0, 6.14], "O70": [8.74, 4.92, 4.53], "O71": [2.76, 9.15, 8.17], "O72": [6.19, 1.91, 6.39], "O73": [0.29, 9.06, 6.97], "O74": [4.41, 7.23, 2.35], "O75": [7.53, 10.19, 0.2], "O76": [0.53, 2.8, 7.7], "O77": [6.3, 9.81, 8.47], "O78": [2.5, 0.6, 10.35], "O79": [4.18, 0.24, 6.24], "O80": [8.42, 4.79, 9.39], "O81": [3.49, 6.19, 6.14], "O82": [5.21, 9.02, 0.2], "O83": [3.61, 3.36, 10.44], "O84": [7.11, 7.07, 8.9], "O85": [5.04, 4.98, 8.83], "O86": [10.49, 1.15, 1.88], "O87": [10.36, 3.62, 0.23], "O88": [-0.1, 6.77, 5.61], "O89": [3.15, 8.67, 5.77], "O90": [0.32, 2.59, 4.22], "O91": [8.98, 2.14, 7.96], "O92": [8.61, 1.71, 4.59], "O93": [10.08, 5.15, 7.61], "O94": [7.62, 5.42, 1.79], "O95": [0.99, 9.52, 2.05], "O96": [8.11, 1.76, 0.65], "O97": [5.64, 8.34, 5.02], "O98": [4.2, 2.47, 2.83], "O99": [4.32, 3.54, 5.32], "O100": [2.15, 4.62, 1.44], "O101": [9.31, 9.54, 5.07], "O102": [4.77, 7.62, 7.74], "O103": [9.88, 7.18, 2.62], "O104": [5.92, 6.62, 0.36], "O105": [5.86, 5.68, 4.08], "O106": [2.15, 7.62, 3.52], "O107": [1.23, 4.25, 9.55], "O108": [3.85, 2.57, 8.04], "O109": [8.52, 10.3, 2.91], "O110": [0.46, 5.19, 3.32], "O111": [2.63, 8.92, 11.02], "Si112": [8.37, 3.32, 3.87]}}, "gap_in_hse06_ev": 5.54, "gap_in_r2scan_ev": 4.41, "levels": [{"charges": "+1/0", "above_valence_edge_in_hse06_ev": 4.69, "below_conduction_edge_in_hse06_ev": 0.84, "above_valence_edge_in_r2scan_ev": 3.82, "notes_on_hse06": ["Here a carrier lies mainly on the film's atoms beyond the defect's first neighbours at charge 0, in a trap that the film has anyway or that the defect made."]}, {"charges": "0/−1", "above_valence_edge_in_hse06_ev": 5.15, "below_conduction_edge_in_hse06_ev": 0.38, "above_valence_edge_in_r2scan_ev": 4.33, "notes_on_hse06": ["Here a carrier lies mainly on the film's atoms beyond the defect's first neighbours at charge 0 and −1, in a trap that the film has anyway or that the defect made."]}], "states_in_hse06": [{"charge": "+1", "unpaired_electrons": 0, "lowest_of_the_charges_tried_at_fermi_levels": "below 4.69 eV", "formation_energy_in_r2scan_ev": -1.51, "correction_included_in_hse06_ev": 0.15, "bonds_of_the_added_Si": "O at 1.59, O at 1.64, O at 1.65, O at 1.66 Å", "unpaired_electrons_tried_in_either_method": [0], "starts": {"HSE06": 1, "r²SCAN": 7}, "largest_force_ev_per_angstrom": 0.04, "relaxed_positions_of_atoms_that_moved_over_0.15_angstrom": {"O50": [8.36, 7.27, 4.9], "O61": [9.12, 3.38, 2.48], "O70": [8.68, 4.76, 4.54]}}, {"charge": "0", "unpaired_electrons": 1, "carriers": "some trapped elsewhere in the film", "lowest_of_the_charges_tried_at_fermi_levels": "above 4.69 eV and below 5.15 eV", "formation_energy_in_r2scan_ev": 2.31, "bonds_of_the_added_Si": "O at 1.59, O at 1.64, O at 1.65, O at 1.67 Å", "atoms_with_most_spin": [{"atom": "Hf33", "spin": 0.36, "from_the_added_atom_angstrom": 6.7, "bonds": "O at 1.96, O at 1.97, O at 2.05, O at 2.27, O at 2.31 Å"}, {"atom": "Hf36", "spin": 0.15, "from_the_added_atom_angstrom": 6.2, "bonds": "O at 2.03, O at 2.05, O at 2.07, O at 2.08, O at 2.10, O at 2.28 Å"}], "other_minima": [{"uncorrected_energy_over_this_in_hse06_ev": 0.98, "unpaired_electrons": 1, "carriers": "on or beside the defect"}], "unpaired_electrons_tried_in_either_method": [1], "starts": {"HSE06": 2, "r²SCAN": 13}, "largest_force_ev_per_angstrom": 0.042, "relaxed_positions_of_atoms_that_moved_over_0.15_angstrom": {"Hf36": [10.72, 8.05, 0.68], "O50": [8.34, 7.29, 4.91], "O66": [0.31, 9.02, 9.82], "O67": [1.22, 6.78, 1.22], "O70": [8.68, 4.77, 4.53], "O92": [8.6, 1.86, 4.58]}}, {"charge": "−1", "unpaired_electrons": 0, "carriers": "some trapped elsewhere in the film", "lowest_of_the_charges_tried_at_fermi_levels": "above 5.15 eV", "formation_energy_in_r2scan_ev": 6.64, "correction_included_in_hse06_ev": 0.24, "bonds_of_the_added_Si": "O at 1.59, O at 1.64, O at 1.65, O at 1.66 Å", "trapped_pairs": [{"what": "a pair of electrons", "mainly_on": [{"atom": "Hf33", "share": 0.27, "from_the_added_atom_angstrom": 6.7, "bonds": "O at 1.98, O at 1.99, O at 2.05, O at 2.25, O at 2.44 Å"}, {"atom": "Hf36", "share": 0.23, "from_the_added_atom_angstrom": 6.2, "bonds": "O at 2.03, O at 2.08, O at 2.11, O at 2.11, O at 2.16, O at 2.33 Å"}]}], "other_minima": [{"uncorrected_energy_over_this_in_hse06_ev": 0.26, "unpaired_electrons": 2, "carriers": "some away from the defect"}], "unpaired_electrons_tried_in_either_method": [0, 2], "starts": {"HSE06": 2, "r²SCAN": 21}, "largest_force_ev_per_angstrom": 0.041, "relaxed_positions_of_atoms_that_moved_over_0.15_angstrom": {"Al9": [3.27, 3.18, 1.39], "Al18": [1.98, 9.87, 9.52], "Hf33": [1.39, 6.05, 10.25], "Hf36": [10.72, 7.95, 0.57], "Hf38": [0.82, 0.43, 0.68], "O45": [0.06, 1.76, 9.74], "O46": [1.38, 11.25, 8.38], "O50": [8.35, 7.29, 4.91], "O54": [1.84, 2.06, 1.44], "O62": [9.92, 9.96, 0.56], "O66": [0.31, 9.41, 9.89], "O67": [1.26, 6.76, 1.25], "O70": [8.68, 4.77, 4.53], "O87": [10.26, 3.51, 0.26], "O92": [8.59, 1.87, 4.58], "O95": [1.04, 9.41, 1.92], "O100": [2.06, 4.48, 1.55], "O109": [8.4, 10.44, 3.02]}}]}